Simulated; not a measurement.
{"formula": "ScWN3", "space_group": "R3c", "property": "point defect", "of": {"defect": "W on Sc's site"}, "method": {"name": "HSE06 supercell at one k-point, with the atoms held where r²SCAN left them after a search in PBEsol, and corrected for its size", "program": "VASP 6.6.1, with our DFT code for the band gap and the permittivities, and pydefect 0.10.1 for the correction"}, "notes": ["Charges from +3 to +1 were calculated, in a supercell of 80 atoms whose images lie 10.6 Å apart. There, at one mean-value k-point, away from Γ, VASP relaxed twelve defect structures with PBEsol, and then, with r²SCAN, the best at each charge that the defect held. A relaxation stops, often at its first step in the second functional, once it is predicted to gain under 4 meV more in the first or 8 meV in the second, and that gain is counted. One that runs out of steps may have up to 50 meV left. The size correction (after Kumagai and Oba) uses a static permittivity of 23 to 90 by axis.", "Each charge's spin was chosen at a k-point that splits degenerate levels, and in PBEsol unless another came close there, so a higher one may be the true one. Only the nearest neighbours are listed, so longer bonds may be left out.", "The remaining notes are on the crystal's structure and ground state.", "The gap in r²SCAN is typically 20 to 30% too narrow, by our tests.", "With spin–orbit coupling a gap in r²SCAN is usually too narrow, so it needn't be nearer the real one than the gap without."], "caution": "Some of these results are doubtful; see the notes after them.", "structure": {"cell": {"a": 5.318, "c": 14.16}, "sites": [["Sc", "6a", 0, 0, 0], ["W", "6a", 0, 0, 0.2207], ["N", "18b", 0.0545, 0.3402, 0.2782]], "relaxed_in": "r²SCAN", "starting_structure": "a calculated one from the Alexandria database"}, "values": {"host_band_gap_eV": 2.44, "stable_charges": [3, 2, 1, 0], "further_charges_may_be_stable": true, "transition_levels": [{"charges": "+3/+2", "above_valence_band_eV": null, "below_conduction_band_eV": null}, {"charges": "+2/+1", "above_valence_band_eV": null, "below_conduction_band_eV": null}, {"charges": "+1/0", "above_valence_band_eV": null, "below_conduction_band_eV": null}]}, "ground_state": {"method": "r²SCAN", "program": "our DFT code", "energy_above_hull_meV_per_atom": 49, "magnetic_order": "none"}, "notes_on_the_results": {"notes": ["VASP then ran HSE06 on four of the defect's structures and on the perfect cell, with the atoms held. Those are the states that were stable in r²SCAN or might become so, with any other spin that lay lowest in PBEsol but that neither of the two could hold, and the hybrid hasn't tested any other charge. The valence-band top is the perfect cell's highest level, moved by r²SCAN's step from its k-point to the true top, and the gap of 2.4 eV is HSE06's by our DFT code. These values leave out spin–orbit coupling, which narrows the ground state's gap by 0.11 eV.", "A carrier is widely spread in the hybrid. In so small a cell its exchange with itself and the size correction then make its level too deep, so that isn't settled.", "As the Fermi level rises through the gap, the defect's charge goes from +3 to +2, then +1, then 0. (+3/+2) isn't settled, and came out 2.22 eV above the valence-band top and 0.22 eV below the conduction-band bottom. (+2/+1) isn't settled, and came out 2.27 eV above the valence-band top and 0.17 eV below the conduction-band bottom. (+1/0) is shallow: no supercell had that charge, and a hydrogen-like model with a calculated band mass of 0.6 free-electron masses binds it by under 0.01 eV. No negative state was found to be stable in the gap.", "Counting from the valence-band top, the study from r²SCAN's energies, in the same gap, has (+3/+2) shallow, about 0.023 eV from the conduction-band bottom by a hydrogen-like model; (+2/+1) shallow, about 0.01 eV from the conduction-band bottom by a hydrogen-like model; (+1/0) shallow, under 0.01 eV from the conduction-band bottom by a hydrogen-like model.", "At a charge of +3, it has 6 N at 1.85 to 2.35 Å, where Sc had 6 N at 2.19 to 2.27 Å. At a charge of +2, with one unpaired electron and 32% of the atoms' spin on one W, it has 6 N at 1.84 to 2.37 Å, where Sc had 6 N at 2.19 to 2.27 Å. At a charge of +1, it has 6 N at 1.86 to 2.34 Å, where Sc had 6 N at 2.19 to 2.27 Å.", "At a charge of +2 and +1 a carrier has a wide orbital, which in so small a cell gains up to 0.14 eV too much by exchange with itself, so it may be bound that much less.", "Where W has a partly filled d or f shell, its levels are less sure, since its structures and spins come from semilocal functionals, and a hybrid too can misplace such a shell. No run was made at a charge of 0, so a deeper state there isn't ruled out. No run was made at a negative charge, since the search stops where PBEsol shows no level of the defect's own for more electrons, so such a state isn't ruled out.", "HSE06 often makes so wide a gap too narrow, by a few tenths of an eV or, in the widest, by over 2 eV, so levels may lie further from one edge or both than is given, and one just inside the true gap may be missed."], "on_the_method": {"known_error": "This sort of defect wasn't checked systematically, but donors' levels deeper than 0.1 eV were 0.3 eV from measured ones on average, and anion vacancies' 0.5 eV."}}, "run_times": {"this_property": ["Our DFT code, r²SCAN single point (10 atoms, 108 k-points): 9 s on 4 vCPUs (AMD EPYC).", "Our DFT code, HSE06 single point with band energies (10 atoms, 108 k-points, bands at 4 k-points): 41 s on 16 vCPUs (AMD EPYC).", "Our DFT code, r²SCAN single point with band energies (10 atoms, 196 k-points, bands at 4 k-points): 10 s on 4 vCPUs (AMD EPYC).", "Our DFT code, r²SCAN DFPT Γ-point phonons, permittivity and Born charges with their ground state (10 atoms, 5×5×5 k-mesh, further k-points of its own for the field's response): 23 s on 16 vCPUs (AMD EPYC).", "pydefect, finite-size charge corrections, 19 runs: 2 to 3 s each on 4 vCPUs, summing to 41 s.", "Its runs, timed or not, include those on the perfect crystal, and the semilocal search for the defect's structures."]}}